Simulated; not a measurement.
{"material": "SrCd2Ge2", "space_group": "I4/mmm (139)", "method": "Plane-wave PAW DFT in our DFT code, on a perfect, fully ordered crystal, which may really be disordered, or stable only at another pressure or temperature. The main method, r²SCAN, relaxed it at 0 K within its space group, and searched its primitive cell for a lower electronic or magnetic state. Its Fermi surface is in r²SCAN, PBEsol, LAK (the meta-GGA of Lebeda, Aschebrock and Kümmel), HSE06 and r²SCAN with spin–orbit coupling, all from that structure and any moments, with no further search. Spin–orbit coupling is left out unless it's named. The interpolated bands were cut into sheets at a row of energies, for a thermal mean at 295 K, and Chambers's formula was summed over the electrons' semiclassical orbits on them, without magnetic breakdown. Except in any section on phonons, the scattering isn't calculated. Every state is assumed to have either the same mean free path λ or the same relaxation time, whose size then cancels from the weak-field Hall coefficient. In r²SCAN with spin–orbit coupling the sheets are the program's coarser ones, since the run with the usual ones failed. The Hall tensors for assumed scattering in r²SCAN with spin–orbit coupling, at 295 K, and any bands' parts of them, come instead from further runs, in which our own code summed the weak-field limit of Chambers's formula over the sheets' triangles, with no orbits. Those sheets were cut at the usual accuracy.", "definitions": "The Hall tensor R is that of E = (R B) × J, and is negative for electrons. Its mean is a third of its trace. The Hall density is 1/|eR|, from that mean, and counts the carriers only for a single round pocket. ρλ is the resistivity times an equal path, and its mean is that of the mean conductivity. The Hall mobility is the size of the mean R over the mean resistivity, so in an anisotropic metal it mixes directions. It's left out where the anisotropy is extreme, or puts it above the mobility for every choice of axes. The ballistic conductance is per area of the named plane. x lies along a, y in the plane of a and b, and z at right angles to both.", "tests": "Our tests, as shares of a Hall tensor's largest component (or of 0.5e-10 m³/C, if that is more), for assumed scattering: in the main method, finer meshes and sheets moved about 4,000 metals' tensors at 0 K by a median 0.3%, about one in 100 by over 10%, and the worst by 56%. Our own sum over the triangles stands in for the orbits where the usual sheets failed, where ρλ differs over tenfold between directions, or where the tensors at 0 and 295 K lie very far apart. In PBEsol, VASP with BoltzTraP2 repeated 131 cells of up to 8 atoms within a median 2.5% for equal paths and 5% for equal times, though a tenth were over about 20% off, and the worst 73%. The finer settings moved the mean transverse magnetoresistance at 100 T nm by a median 0.3% of itself and up to 20%, where it's over 0.001%. HSE06's k-mesh is twice as coarse as the others', and neither it nor the phonons' meshes were tested.", "lab_check": "Our Hall coefficients missed their lab check, which was fixed beforehand for equal paths. In 15 nonmagnetic compounds at room temperature, two of them silicides and none an aluminide, the main method's differed from the measured ones by a median 59%, with one sign wrong, and 5 of 14 elements' signs were wrong too. For equal times the compounds' differed by 57%, with no sign wrong. With the phonons' own scattering they differed by 39%, with no sign wrong, in the 14 that gave a value. Most of the measurements are of films or were read off figures, and three doubtful ones were left out. Other studies of three of our worst misses, which we looked for only afterwards, differ from those used by up to tenfold and lie nearer to ours, so these figures may overstate our errors up to twofold.", "series": ["Crystals in I4/mmm with 2 Ge, 1 Sr and 2 X in the primitive cell: Hall coefficients"], "doubts": ["Some of these results are doubtful; see the notes after them."], "with_the_phonons'_scattering": "Its phonons weren't calculated, so its stability is unchecked too.", "Hall_coefficient_at_295_K_for_assumed_scattering_1e-10_m3_C": {"r²SCAN": {"equal_mean_free_paths": {"field along a": -0.985, "field along c": -0.305, "mean": -0.758}, "equal_relaxation_times": {"field along a": 9.28, "field along c": 4.24, "mean": 7.6}}, "PBEsol": {"equal_mean_free_paths": {"field along a": -0.074, "field along c": -0.918, "mean": -0.355}, "equal_relaxation_times": {"field along a": 7.08, "field along c": 4.76, "mean": 6.31}}, "LAK": {"equal_mean_free_paths": {"field along a": -2.31, "field along c": 0.822, "mean": -1.26}, "equal_relaxation_times": {"field along a": 8.61, "field along c": 4.8, "mean": 7.34}}, "HSE06": {"equal_mean_free_paths": {"field along a": -1.54, "field along c": -0.399, "mean": -1.16}, "equal_relaxation_times": {"field along a": 9.43, "field along c": 4.59, "mean": 7.81}}, "r²SCAN with spin–orbit coupling": {"equal_mean_free_paths": {"field along a": -1.25, "field along c": -0.683, "mean": -1.06}, "equal_relaxation_times": {"field along a": 8.84, "field along c": 3.73, "mean": 7.13}}}, "its_mean_for_equal_paths": {"sign": "All 5 methods with a value have it negative, though they share that assumption.", "range_across_methods_1e-10_m3_C": 0.905, "as_percent_of_their_mean_size": 99.0, "equal_times_give_the_opposite_sign_in": ["r²SCAN", "PBEsol", "LAK", "HSE06", "r²SCAN with spin–orbit coupling"]}, "by_band_in_r²SCAN_for_equal_paths": {"about": "The bands near the Fermi level, upwards in energy, but for those with next to no part. Two that a screw axis sticks together on a face of the zone count as one.", "bands": [{"percent_of_the_conductivity": 0.3, "part_of_the_mean_Hall_coefficient_1e-10_m3_C": 0.415}, {"percent_of_the_conductivity": 51.6, "part_of_the_mean_Hall_coefficient_1e-10_m3_C": 5.8}, {"percent_of_the_conductivity": 48.1, "part_of_the_mean_Hall_coefficient_1e-10_m3_C": -6.97}]}, "magnetoresistance": {"about": "The rise of the resistivity in a field, in % and to no finer than 0.001, for equal paths. It depends only on the field times the path. A mean is over fields and currents along x, y and z. These values have no lab check.", "transverse_mean": {"r²SCAN": {"100 T nm": 2.8, "1000 T nm": 69.0}, "PBEsol": {"100 T nm": 2.5, "1000 T nm": 64.0}, "LAK": {"100 T nm": 2.9, "1000 T nm": 70.0}, "HSE06": {"100 T nm": 2.9, "1000 T nm": 67.0}, "r²SCAN with spin–orbit coupling": {"100 T nm": 2.6, "1000 T nm": 68.0}}, "longitudinal_mean": {"r²SCAN": {"100 T nm": 1.5, "1000 T nm": 16.0}, "PBEsol": {"100 T nm": 1.3, "1000 T nm": 18.0}, "LAK": {"100 T nm": 1.5, "1000 T nm": 16.0}, "HSE06": {"100 T nm": 1.4, "1000 T nm": 15.0}, "r²SCAN with spin–orbit coupling": {"100 T nm": 1.2, "1000 T nm": 16.0}}, "in_r²SCAN_at_100_T_nm": {"field along x": {"current along x": 1.6, "current along y": 3.0, "current along z": 3.2}, "field along y": {"current along x": 3.0, "current along y": 1.6, "current along z": 3.2}, "field along z": {"current along x": 2.3, "current along y": 2.3, "current along z": 1.2}}}, "Fermi_surface": {"r²SCAN": {"rho_lambda_1e-16_ohm_m2": {"along a": 26.1, "along c": 15.0, "mean": 20.9}, "mean_speed_1e5_m_s": 6.44, "ballistic_conductance_1e15_S_m2": {"(001)": 0.432, "(100)": 0.303, "(110)": 0.314, "(101)": 0.327, "(111)": 0.325}}, "PBEsol": {"rho_lambda_1e-16_ohm_m2": {"along a": 23.2, "along c": 12.3, "mean": 17.9}, "mean_speed_1e5_m_s": 6.61, "ballistic_conductance_1e15_S_m2": {"(001)": 0.522, "(100)": 0.351, "(110)": 0.359, "(101)": 0.38, "(111)": 0.373}}, "LAK": {"rho_lambda_1e-16_ohm_m2": {"along a": 27.2, "along c": 16.3, "mean": 22.3}, "mean_speed_1e5_m_s": 6.33, "ballistic_conductance_1e15_S_m2": {"(001)": 0.399, "(100)": 0.286, "(110)": 0.299, "(101)": 0.309, "(111)": 0.309}}, "HSE06": {"rho_lambda_1e-16_ohm_m2": {"along a": 26.4, "along c": 16.2, "mean": 21.8}, "mean_speed_1e5_m_s": 6.9, "ballistic_conductance_1e15_S_m2": {"(001)": 0.407, "(100)": 0.297, "(110)": 0.307, "(101)": 0.317, "(111)": 0.317}}, "r²SCAN with spin–orbit coupling": {"rho_lambda_1e-16_ohm_m2": {"along a": 26.4, "along c": 15.3, "mean": 21.3}, "mean_speed_1e5_m_s": 6.34, "ballistic_conductance_1e15_S_m2": {"(001)": 0.425, "(100)": 0.299, "(110)": 0.309, "(101)": 0.323, "(111)": 0.32}}}, "at_0_K": {"Hall_coefficient_1e-10_m3_C": {"r²SCAN": {"equal_mean_free_paths": {"field along a": -1.42, "field along c": -1.05, "mean": -1.3}, "equal_relaxation_times": {"field along a": 9.34, "field along c": 3.89, "mean": 7.52}}}, "largest_change_of_a_component_with_finer_meshes_and_sheets_in_r²SCAN": {"equal_mean_free_paths": {"1e-10_m3_C": 0.011, "percent_of_the_largest_component": 0.7}, "equal_relaxation_times": {"1e-10_m3_C": 0.009, "percent_of_the_largest_component": 0.1}}}, "copper_calculated_likewise": {"Hall_coefficient_at_295_K_1e-10_m3_C": {"with_the_phonons'_scattering": {"r²SCAN": -0.399, "PBEsol": -0.389, "RPBE": -0.477}, "equal_mean_free_paths": {"r²SCAN": -0.357, "PBEsol": -0.358, "LAK": -0.35, "HSE06": -0.375}, "equal_relaxation_times": {"r²SCAN": -0.452, "PBEsol": -0.453, "LAK": -0.444, "HSE06": -0.472}}, "transverse_magnetoresistance_at_100_T_nm_percent": {"r²SCAN": 0.027, "PBEsol": 0.027, "LAK": 0.027, "HSE06": 0.028}}, "structure_in_r²SCAN": {"conventional_cell": {"lengths_A": [4.5359, 4.5359, 11.6257], "angles_deg": [90.0, 90.0, 90.0]}, "primitive_vectors_A": [[-2.268, 2.268, 5.8128], [2.268, -2.268, 5.8128], [2.268, 2.268, -5.8128]], "fractional_sites": [["Sr", 0.0, 0.0, 0.0], ["Cd", 0.75, 0.25, 0.5], ["Cd", 0.25, 0.75, 0.5], ["Ge", 0.3911, 0.3911, 0.0], ["Ge", 0.6089, 0.6089, 0.0]]}, "notes_on_the_results": {"doubts": ["The mean Hall coefficient's sign depends on the scattering: r²SCAN's for equal paths is the opposite of that for equal times, and so may be wrong.", "In r²SCAN its bands' parts of the mean Hall coefficient for equal paths nearly cancel, so unequal scattering could change even its sign."]}, "run_times": ["r²SCAN relaxation of the crystal, with a search for lower electronic states, in our DFT code (5 atoms): 254 s on 32 vCPUs (AMD EPYC).", "r²SCAN Fermi sheets at 295 K, with their orbits in a magnetic field, in our DFT code (5 atoms): 266 s on 16 vCPUs (AMD EPYC).", "r²SCAN Fermi sheets at 0 K, with their orbits in a magnetic field, in our DFT code, 2 runs (5 atoms): 41 to 59 s each on 16 vCPUs (AMD EPYC, Intel Xeon).", "PBEsol Fermi sheets at 295 K, with their orbits in a magnetic field, in our DFT code (5 atoms): 345 s on 16 vCPUs (Intel Xeon).", "LAK Fermi sheets at 295 K, with their orbits in a magnetic field, in our DFT code (5 atoms): 209 s on 16 vCPUs (AMD EPYC).", "HSE06 Fermi sheets at 295 K, with their orbits in a magnetic field, in our DFT code (5 atoms): 340 s on 16 vCPUs (Intel Xeon).", "r²SCAN with spin–orbit coupling Fermi sheets at 295 K, with their orbits in a magnetic field, in our DFT code, in which at least one calculation stopped for want of memory: 158 s on 16 vCPUs (Intel Xeon).", "r²SCAN with spin–orbit coupling Fermi sheets at 295 K, with their orbits in a magnetic field, in our DFT code (5 atoms): 46 s on 16 vCPUs (AMD EPYC).", "r²SCAN with spin–orbit coupling Fermi sheets at 295 K, for the sum over their triangles, in our DFT code (5 atoms): 539 s on 16 vCPUs (AMD EPYC)."]}